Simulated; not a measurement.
{"material": "Ti₃SiC₂ on CdS(10-10)", "family": "semiconductors under one contact", "design": {"semiconductor": "CdS", "face": "(10-10)", "contact": "Ti3SiC2"}, "name": "Ti₃SiC₂ on CdS(10-10)", "semiconductor": "CdS", "semiconductor_face": "(10-10)", "contact": "Ti3SiC2", "contact_structure": "MAX phase", "contact_space_group": "P6_3/mmc", "spin": "none, so any magnetic order is left out", "terminating_element": null, "segregated_element": null, "method": "Periodic cells of alternating semiconductor and contact, each with two interfaces and its own orientation of the contact, which takes the strain. The learned potential PET-MAD chose each cell's endings and arrangement. Our DFT code then relaxed all but the semiconductor's middle in r²SCAN (PAW, 480 eV). A barrier joins r²SCAN's Fermi level to the bulk's HSE06 band edges through the electrostatic potential in that middle, with spin–orbit coupling in the valence edge. It and the interface energy are means of the cell's two interfaces. The interface energy is against the bulk semiconductor and the strained contact, whose strain energy is the learned potential's, at the chemical potentials given, which are in the middle of any range that is left free, and against the pure element for any added atoms. That with no reservoir has each cell at the potentials that favour it least, of those that the two crystals allow. A relaxation has settled once its forces are under 0.12 eV/Å and the next step promises under 0.03 eV, or once they are under 0.35 eV/Å and two steps have gained under 0.03 eV.", "check_against_measurements": {"summary": "The calculated electron barriers were compared with 84 published values, for cleanly laid metals and a few silicides on 16 semiconductors, and their difference between two semiconductors under one contact was 0.42 eV off (root mean square), or 0.38 eV without two partly finished cases. Diamond, SiC, GaN and ZnO were then set aside, as their barriers had been 0.6 to 1.2 eV off in separate checks of changing the contact, and on the other eleven it was 0.30 eV off, against 0.58 eV for predicting none, with barriers that were 0.16 eV too low on average, and nearly 0.4 eV on ZnS, ZnTe and CdTe. The difference between two contacts on one III–V crystal was worse than predicting none, and so was that between two nitrides or other such compounds on Si or Ge. On Ge, counting a later comparison, six of the seven contacts that were calculated under 0.35 eV measure 0.49 to 0.60. The ordered alloys, InAs, GaSb, AlSb, AlP, BP, BAs, BeTe, CdSe, the polar faces of CdS, compound contacts on any of these but Si and Ge, hole barriers, interface energies and the effect of changing the face are unchecked.", "properties": {"electron barrier": {"bar": "missed, with an error in a change of 0.42 eV, against a bar of 0.40 and 1.50 for predicting no change, once two partly finished cases are counted", "least_change_taken_as_resolved": "0.45 eV"}}, "failed": {"a barrier's change between two contacts on one III–V crystal": "an error in a change of 0.22 eV, against a bar of 0.40 and 0.17 for predicting no change", "a barrier's change between two nitrides or other such compounds on Si or Ge": "an error in a change of 0.36 eV, against a bar of 0.40 and 0.26 for predicting no change"}}, "notes": ["every interface is clean and at 0 K; the search lets the outer 3 to 4 Å of each crystal mix, which for a reactive metal can take up most or all of the contact, as that may be only 11 Å thick", "the search is short and can miss the lowest arrangement, and the barriers have no image lowering or band bending", "the k-mesh is shifted to leave out the zone's centre, so states at a band's very edge aren't sampled; a negative barrier means that the Fermi level lies in the band, and its size is rough", "VASP supplied the band edges' small steps from the k-mesh to the true extrema, and the spin–orbit shift"], "caution": "Some of these results are doubtful; see the notes after them.", "electron_barrier_eV": 0.04, "hole_barrier_eV": 2.12, "hse06_band_gap_eV": 2.16, "interface_energy_J_per_m2": -1.55, "interface_energy_with_no_reservoir_J_per_m2": 0.73, "values_are": "means over the cells", "cells_without_a_result": 0, "barrier_standard_error_eV": 0.15, "barrier_standard_error_is": "from the difference between a cell's two interfaces", "chemical_potentials_against_the_elements_eV": {"Cd": -0.81, "S": -0.81, "Ti": -0.65, "Si": -1.95, "C": -0.97}, "cells": [{"contact_face": "(0001)", "contact_strains_percent": [2.8, -3.6], "area_angstrom2": 56.5, "formula": "C42Cd29S32Si14Ti63", "electron_barrier_eV": 0.04, "hole_barrier_eV": 2.12, "interface_energy_J_per_m2": -1.55, "rough_electron_barriers_at_the_semiconductors_upper_and_lower_faces_from_the_field_in_its_middle_eV": [0.19, -0.1], "k_mesh": [4, 4, 1], "largest_force_eV_per_angstrom": 0.031, "relaxation_settled": true, "thickest_mixed_layer_angstrom": 0.0, "contact_atoms": 119, "contact_atoms_over_3.6_angstrom_from_the_semiconductors": 91, "structure_from_the_learned_potential": {"lattice_angstrom": [[4.17, 6.778, 0.0], [-4.17, 6.778, 0.0], [2.581, 1.523, 50.882]], "species": ["Ti", "Ti", "Ti", "Ti", "Ti", "Ti", "Ti", "C", "C", "C", "C", "C", "C", "C", "Ti", "Ti", "Ti", "Ti", "Ti", "Ti", "Ti", "S", "S", "S", "S", "Cd", "Cd", "Cd", "Cd", "S", "S", "S", "S", "Cd", "Cd", "Cd", "Cd", "S", "S", "Cd", "S", "Cd", "S", "Cd", "S", "Cd", "S", "Cd", "S", "Cd", "S", "Cd", "S", "Cd", "S", "Cd", "S", "Cd", "S", "Cd", "S", "Cd", "S", "Cd", "S", "Cd", "S", "Cd", "S", "Cd", "S", "Cd", "S", "S", "Cd", "Cd", "Cd", "Cd", "S", "S", "S", "S", "Ti", "Ti", "Ti", "Ti", "Ti", "Ti", "Ti", "C", "C", "C", "C", "C", "C", "C", "Ti", "Ti", "Ti", "Ti", "Ti", "Ti", "Ti", "C", "C", "C", "C", "C", "C", "C", "Ti", "Ti", "Ti", "Ti", "Ti", "Ti", "Ti", "Si", "Si", "Si", "Si", "Si", "Si", "Si", "Ti", "Ti", "Ti", "Ti", "Ti", "Ti", "Ti", "C", "C", "C", "C", "C", "C", "C", "Ti", "Ti", "Ti", "Ti", "Ti", "Ti", "Ti", "C", "C", "C", "C", "C", "C", "C", "Ti", "Ti", "Ti", "Ti", "Ti", "Ti", "Ti", "Si", "Si", "Si", "Si", "Si", "Si", "Si", "Ti", "Ti", "Ti", "Ti", "Ti", "Ti", "Ti", "C", "C", "C", "C", "C", "C", "C"], "cartesian_positions_angstrom": [[1.578, 9.246, -18.24], [0.395, 3.457, -18.236], [-1.992, 5.402, -18.235], [-0.815, 11.207, -18.226], [-1.411, 8.284, -18.229], [-0.201, 0.537, -18.226], [0.986, 6.353, -18.222], [-1.383, 3.757, -16.98], [-0.209, 9.57, -16.963], [1.582, 4.748, -16.928], [0.998, 1.816, -16.918], [0.394, 12.495, -16.91], [2.174, 7.646, -16.912], [-0.809, 6.672, -16.905], [1.034, 10.884, -15.938], [-0.737, 2.129, -15.891], [-1.945, 9.885, -15.864], [0.333, 7.927, -15.814], [-0.211, 5.046, -15.813], [2.742, 6.059, -15.764], [-2.586, 6.986, -15.688], [-2.036, 5.086, -14.097], [0.983, 6.345, -14.089], [-1.312, 8.403, -14.053], [-0.232, 0.647, -14.038], [-0.61, 11.054, -13.589], [0.356, 3.396, -13.562], [0.034, 6.589, -11.585], [-0.002, 0.13, -11.392], [-0.072, 11.129, -11.2], [0.066, 4.046, -11.213], [-1.985, 7.522, -10.32], [2.009, 7.591, -10.293], [2.025, 10.127, -10.197], [-2.017, 10.041, -10.008], [2.08, 6.766, -7.852], [-2.075, 6.73, -7.852], [-2.093, 4.182, -7.805], [2.082, 4.215, -7.702], [-0.025, 3.348, -6.582], [0.008, 0.798, -6.664], [0.015, 10.131, -6.576], [-0.005, 7.581, -6.645], [0.0, 0.003, -4.214], [0.0, 11.004, -4.214], [0.0, 6.781, -4.214], [0.0, 4.226, -4.214], [2.085, 3.392, -3.01], [-2.085, 7.615, -3.01], [-2.085, 3.392, -3.01], [2.085, 7.615, -3.01], [-2.085, 6.781, -0.602], [-2.085, 4.226, -0.602], [2.085, 6.781, -0.602], [2.085, 4.226, -0.602], [0.0, 10.169, 0.602], [0.0, 7.615, 0.602], [0.0, 3.392, 0.602], [0.0, 0.837, 0.602], [0.0, 6.781, 3.01], [0.0, 4.226, 3.01], [0.0, 0.003, 3.01], [0.0, 11.004, 3.01], [-2.085, 3.392, 4.214], [2.085, 7.615, 4.214], [2.085, 3.392, 4.214], [-2.085, 7.615, 4.214], [2.159, 6.736, 6.558], [2.158, 4.184, 6.68], [-2.205, 6.734, 6.601], [-2.106, 4.2, 6.647], [-0.01, 9.897, 7.742], [-0.046, 0.994, 7.763], [-0.009, 7.333, 7.719], [0.03, 3.55, 7.861], [0.389, 6.976, 10.15], [-0.572, 0.963, 10.175], [1.252, 9.96, 10.183], [-0.09, 3.985, 10.691], [2.922, 5.09, 10.746], [-2.445, 5.932, 10.773], [-1.773, 8.849, 10.774], [1.178, 5.3, 12.43], [0.602, 2.418, 12.443], [-0.679, 10.16, 12.462], [-1.75, 4.383, 12.49], [0.01, 13.005, 12.49], [-1.275, 7.262, 12.497], [1.767, 8.214, 12.538], [1.769, 3.694, 13.576], [-1.197, 2.712, 13.582], [-0.012, 8.535, 13.584], [2.362, 6.594, 13.587], [-0.603, 5.626, 13.596], [0.587, 11.423, 13.596], [-2.991, 7.567, 13.61], [-0.602, 1.104, 14.883], [0.583, 6.91, 14.883], [1.179, 9.821, 14.885], [-0.007, 4.005, 14.886], [2.967, 4.982, 14.889], [-1.792, 8.852, 14.895], [-2.393, 5.943, 14.901], [-1.79, 4.326, 16.189], [-1.197, 7.232, 16.189], [-0.601, 10.138, 16.187], [0.592, 2.39, 16.185], [-0.006, 13.04, 16.188], [1.186, 5.294, 16.183], [1.782, 8.199, 16.185], [0.6, 11.421, 17.297], [-2.979, 7.55, 17.297], [1.791, 3.677, 17.294], [-1.188, 2.707, 17.294], [2.385, 6.581, 17.294], [-0.59, 5.614, 17.294], [0.005, 8.518, 17.296], [-2.341, 5.908, 19.33], [-1.749, 8.815, 19.33], [3.016, 4.94, 19.33], [0.041, 3.972, 19.33], [-0.561, 1.067, 19.331], [0.637, 6.877, 19.33], [1.236, 9.778, 19.33], [0.598, 11.418, 21.361], [-2.977, 7.545, 21.361], [1.789, 3.672, 21.362], [-1.189, 2.704, 21.363], [2.385, 6.576, 21.363], [-0.594, 5.608, 21.362], [0.002, 8.513, 21.362], [-1.793, 4.321, 22.474], [-1.198, 7.226, 22.473], [-0.601, 10.131, 22.474], [0.59, 2.384, 22.474], [-0.006, 13.035, 22.474], [1.186, 5.289, 22.474], [1.781, 8.194, 22.474], [-2.393, 5.94, 23.768], [-1.796, 8.844, 23.768], [2.97, 4.971, 23.769], [-0.009, 4.003, 23.768], [-0.605, 1.098, 23.769], [0.586, 6.908, 23.769], [1.182, 9.812, 23.768], [0.584, 11.427, 25.066], [-2.991, 7.555, 25.065], [1.776, 3.682, 25.066], [-1.204, 2.713, 25.066], [2.371, 6.586, 25.066], [-0.608, 5.618, 25.065], [-0.012, 8.523, 25.066], [-1.808, 4.335, 26.175], [-1.212, 7.239, 26.176], [-0.617, 10.144, 26.178], [0.574, 2.398, 26.176], [-0.02, 13.049, 26.176], [1.171, 5.303, 26.176], [1.766, 8.208, 26.177], [-2.442, 5.972, 28.212], [-1.85, 8.872, 28.211], [2.92, 5.008, 28.211], [-0.06, 4.037, 28.211], [-0.657, 1.129, 28.212], [0.534, 6.938, 28.212], [1.135, 9.848, 28.211], [-1.806, 4.338, 30.247], [-1.214, 7.241, 30.248], [-0.618, 10.147, 30.241], [0.574, 2.4, 30.244], [-0.02, 13.051, 30.245], [1.173, 5.305, 30.245], [1.766, 8.21, 30.244], [0.585, 11.428, 31.352], [-2.994, 7.558, 31.357], [1.779, 3.68, 31.349], [-1.207, 2.71, 31.351], [2.371, 6.59, 31.353], [-0.606, 5.622, 31.352], [-0.015, 8.525, 31.352]]}, "structure_relaxed_in_r2scan": {"lattice_angstrom": [[4.17, 6.778, 0.0], [-4.17, 6.778, 0.0], [2.582, 1.539, 50.856]], "species": ["Ti", "Ti", "Ti", "Ti", "Ti", "Ti", "Ti", "C", "C", "C", "C", "C", "C", "C", "Ti", "Ti", "Ti", "Ti", "Ti", "Ti", "Ti", "S", "S", "S", "S", "Cd", "Cd", "Cd", "Cd", "S", "S", "S", "S", "Cd", "Cd", "Cd", "Cd", "S", "S", "Cd", "S", "Cd", "S", "Cd", "S", "Cd", "S", "Cd", "S", "Cd", "S", "Cd", "S", "Cd", "S", "Cd", "S", "Cd", "S", "Cd", "S", "Cd", "S", "Cd", "S", "Cd", "S", "Cd", "S", "Cd", "S", "Cd", "S", "S", "Cd", "Cd", "Cd", "Cd", "S", "S", "S", "S", "Ti", "Ti", "Ti", "Ti", "Ti", "Ti", "Ti", "C", "C", "C", "C", "C", "C", "C", "Ti", "Ti", "Ti", "Ti", "Ti", "Ti", "Ti", "C", "C", "C", "C", "C", "C", "C", "Ti", "Ti", "Ti", "Ti", "Ti", "Ti", "Ti", "Si", "Si", "Si", "Si", "Si", "Si", "Si", "Ti", "Ti", "Ti", "Ti", "Ti", "Ti", "Ti", "C", "C", "C", "C", "C", "C", "C", "Ti", "Ti", "Ti", "Ti", "Ti", "Ti", "Ti", "C", "C", "C", "C", "C", "C", "C", "Ti", "Ti", "Ti", "Ti", "Ti", "Ti", "Ti", "Si", "Si", "Si", "Si", "Si", "Si", "Si", "Ti", "Ti", "Ti", "Ti", "Ti", "Ti", "Ti", "C", "C", "C", "C", "C", "C", "C"], "cartesian_positions_angstrom": [[1.578, 9.234, -18.239], [0.391, 3.441, -18.232], [-1.99, 5.384, -18.237], [-0.81, 11.19, -18.224], [-1.404, 8.268, -18.229], [-0.204, 0.526, -18.225], [0.984, 6.339, -18.221], [-1.398, 3.755, -16.972], [-0.226, 9.564, -16.953], [1.576, 4.732, -16.921], [0.974, 1.813, -16.907], [0.397, 12.47, -16.91], [2.181, 7.629, -16.916], [-0.807, 6.668, -16.904], [1.019, 10.86, -15.923], [-0.77, 2.134, -15.883], [-1.948, 9.87, -15.863], [0.359, 7.931, -15.829], [-0.221, 5.03, -15.83], [2.732, 6.032, -15.794], [-2.588, 6.972, -15.745], [-2.04, 5.074, -14.099], [0.991, 6.3, -14.103], [-1.273, 8.404, -14.052], [-0.238, 0.654, -14.032], [-0.596, 11.063, -13.559], [0.377, 3.39, -13.532], [-0.013, 6.648, -11.67], [-0.016, 0.166, -11.419], [-0.084, 11.168, -11.142], [0.039, 4.104, -11.179], [-2.002, 7.56, -10.317], [1.976, 7.609, -10.314], [2.013, 10.134, -10.192], [-2.048, 10.078, -9.999], [2.063, 6.778, -7.886], [-2.084, 6.735, -7.874], [-2.099, 4.193, -7.788], [2.073, 4.234, -7.678], [-0.032, 3.342, -6.585], [-0.006, 0.799, -6.667], [0.008, 10.131, -6.58], [-0.015, 7.588, -6.645], [0.0, 0.003, -4.214], [0.0, 11.004, -4.214], [0.0, 6.781, -4.214], [0.0, 4.226, -4.214], [2.085, 3.392, -3.01], [-2.085, 7.615, -3.01], [-2.085, 3.392, -3.01], [2.085, 7.615, -3.01], [-2.085, 6.781, -0.602], [-2.085, 4.226, -0.602], [2.085, 6.781, -0.602], [2.085, 4.226, -0.602], [0.0, 10.169, 0.602], [0.0, 7.615, 0.602], [0.0, 3.392, 0.602], [0.0, 0.837, 0.602], [0.0, 6.781, 3.01], [0.0, 4.226, 3.01], [0.0, 0.003, 3.01], [0.0, 11.004, 3.01], [-2.085, 3.392, 4.214], [2.085, 7.615, 4.214], [2.085, 3.392, 4.214], [-2.085, 7.615, 4.214], [2.15, 6.706, 6.564], [2.153, 4.156, 6.671], [-2.234, 6.725, 6.607], [-2.128, 4.203, 6.592], [0.007, 9.866, 7.773], [-0.062, 1.01, 7.736], [-0.028, 7.268, 7.691], [-0.017, 3.58, 7.85], [0.408, 7.004, 10.156], [-0.571, 0.973, 10.182], [1.244, 10.009, 10.194], [-0.082, 3.977, 10.736], [2.94, 5.069, 10.814], [-2.443, 5.934, 10.826], [-1.735, 8.844, 10.826], [1.196, 5.307, 12.494], [0.598, 2.415, 12.507], [-0.649, 10.149, 12.539], [-1.752, 4.378, 12.537], [0.002, 12.996, 12.529], [-1.258, 7.274, 12.539], [1.774, 8.22, 12.574], [1.776, 3.694, 13.617], [-1.195, 2.704, 13.622], [0.008, 8.527, 13.631], [2.366, 6.606, 13.628], [-0.601, 5.619, 13.626], [0.594, 11.435, 13.642], [-2.978, 7.565, 13.642], [-0.594, 1.102, 14.913], [0.585, 6.91, 14.921], [1.185, 9.824, 14.926], [-0.004, 4.009, 14.922], [2.97, 4.978, 14.935], [-1.796, 8.852, 14.936], [-2.392, 5.945, 14.932], [-1.793, 4.33, 16.202], [-1.198, 7.235, 16.206], [-0.604, 10.14, 16.204], [0.588, 2.394, 16.202], [-0.01, 13.043, 16.202], [1.185, 5.3, 16.202], [1.778, 8.204, 16.211], [0.6, 11.421, 17.32], [-2.984, 7.546, 17.316], [1.788, 3.674, 17.317], [-1.187, 2.706, 17.309], [2.383, 6.578, 17.314], [-0.593, 5.611, 17.312], [-0.0, 8.52, 17.316], [-2.355, 5.924, 19.347], [-1.758, 8.818, 19.347], [3.007, 4.95, 19.347], [0.032, 3.977, 19.347], [-0.573, 1.079, 19.347], [0.618, 6.879, 19.345], [1.228, 9.798, 19.347], [0.596, 11.417, 21.381], [-2.98, 7.544, 21.381], [1.788, 3.671, 21.382], [-1.19, 2.703, 21.383], [2.382, 6.574, 21.382], [-0.596, 5.606, 21.382], [0.001, 8.512, 21.381], [-1.794, 4.327, 22.49], [-1.198, 7.232, 22.489], [-0.603, 10.136, 22.489], [0.589, 2.391, 22.491], [-0.007, 13.041, 22.49], [1.184, 5.295, 22.491], [1.78, 8.2, 22.49], [-2.39, 5.943, 23.774], [-1.795, 8.847, 23.774], [2.972, 4.974, 23.776], [-0.007, 4.006, 23.776], [-0.604, 1.101, 23.775], [0.588, 6.91, 23.775], [1.184, 9.815, 23.775], [0.588, 11.43, 25.06], [-2.987, 7.558, 25.058], [1.779, 3.685, 25.059], [-1.2, 2.717, 25.06], [2.376, 6.59, 25.06], [-0.604, 5.621, 25.059], [-0.007, 8.526, 25.059], [-1.801, 4.341, 26.169], [-1.206, 7.246, 26.167], [-0.611, 10.149, 26.169], [0.58, 2.404, 26.168], [-0.013, 13.056, 26.168], [1.18, 5.309, 26.17], [1.771, 8.213, 26.17], [-2.426, 5.971, 28.203], [-1.834, 8.867, 28.201], [2.945, 5.002, 28.205], [-0.037, 4.034, 28.205], [-0.639, 1.129, 28.203], [0.547, 6.934, 28.202], [1.141, 9.839, 28.203], [-1.802, 4.341, 30.243], [-1.207, 7.248, 30.242], [-0.611, 10.149, 30.24], [0.578, 2.404, 30.242], [-0.012, 13.059, 30.244], [1.183, 5.308, 30.238], [1.768, 8.214, 30.237], [0.59, 11.431, 31.346], [-2.987, 7.56, 31.356], [1.783, 3.684, 31.346], [-1.201, 2.716, 31.35], [2.377, 6.593, 31.349], [-0.604, 5.622, 31.343], [-0.01, 8.528, 31.354]]}}], "notes_on_the_results": {"notes": ["in cell 1 the two interfaces together are rich in the semiconductor's anions, as the search could choose among a face's endings and add atoms; a real contact with fewer to draw on could have another barrier", "at electron barriers under 0.18 eV the Fermi level is inside r²SCAN's own conduction band, whose electrons may hold the barrier up", "a negative interface energy may mean that the two crystals gain by reacting, or may come from where a free chemical potential was put in its range. The barrier is that of the arrangements found, and another search could give a different one", "the search could add or remove atoms at the chemical potentials given, as if from a reservoir, and the interface energy includes what that gained; had the two crystals been their only source, with pure elements left over, the same cells would give 0.73 J/m², or less if those elements reacted in turn", "the calculated gap is 0.2 to 0.4 eV narrower than the measured one"]}, "run_times": ["structure search with the learned potential PET-MAD, 2 runs (180 to 277 atoms): 1,055 to 1,278 s each on 16 vCPUs (AMD EPYC).", "r²SCAN relaxation in our DFT code (180 atoms): 425 s on 16 vCPUs (AMD EPYC).", "r²SCAN single point in our DFT code (180 atoms): 1,760 s on 16 vCPUs (AMD EPYC)."]}